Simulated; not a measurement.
{"subject": "Segregation of Pd in place of Al to the (112)[1-10] symmetric tilt boundary of CuAl2 (θ phase)", "series": ["Guests in place of Al at the (112)[1-10] symmetric tilt boundary of CuAl2 (θ phase), in which the guest changes", "Pd in place of Al at the grain boundaries of CuAl2 (θ phase), in which the boundary changes"], "method": "Plane-wave PAW r²SCAN, at a cutoff of 450 eV, with no spin–orbit coupling, zero-point energy or entropy. The periodic cell has 138 sites and one guest for every 0.83 nm² of the boundary, 9.8 Å from its images. Its size is fixed, and its second boundary, whose atoms are held, is 12.1 Å away. The learned potential PET-MAD proposed forms at the boundary from 124 starts. r²SCAN relaxed 15 of those forms, mostly the likeliest to be lowest. The perfect crystal, in a cell of 96 sites, was searched likewise. Throughout, the perfect crystal included, the guest replaces one Al atom. It may prefer another sort of site, which isn't compared here. A guest beside a vacancy wasn't tried, and a large one may lie lower there. Relaxations ran to 0.015 eV/Å, looser than the program's default, on 6 k-points with a Gaussian smearing of 0.25 eV. Each energy is a single point on 31 k-points, at a smearing of 0.15 eV, with a search for lower electronic states, extrapolated to no smearing. In those the program solves a few k-points and interpolates to the rest, which isn't its default, and the search's trials take a coarser mesh. The other cells' meshes are about as dense. The other methods are such single points on r²SCAN's lowest structures, scaled to their own volume of CuAl2: PBEsol (360 eV, lengths × 1.0011) and RPBE (360 eV, lengths × 1.0199). Neighbours are an element's atoms up to 1.25 times as far as its nearest. A Bader charge is left out where the program warned that the basins are ill-defined. A segregation energy is a form's energy less that of the guest's lowest form in the perfect crystal, so a negative one means that the boundary binds it. Whether the guest would dissolve or precipitate isn't tested.", "known_errors": "In our tests on 6 cases in conducting compounds, twice the area moved the lowest segregation energy by 0.03 eV on average (3% of the mean size, and at most 0.05 eV), and the change in the work of separation by 0.02 eV on average (2% of the mean size, and at most 0.03 eV). Harder searches on other potentials found a form over 0.05 eV lower, in the bulk or at the boundary, in 1 of 20 random cases, and on the faces in 1 of 20. The wider cells were of NiAl, RuAl and TiN, the searches were in those, ZrN and TaN, and neither had a silicide or an antisite.", "lab_check": "Too few measurements could be compared to pass or fail our segregation energies in conducting compounds. Against the only one, a loosely measured free energy in NiAl, r²SCAN bound the guest too strongly, by 438% of the measured size.", "clean_boundary": {"method": "r²SCAN", "crystal": "θ phase", "disorientation_deg": 59.03, "energy_J_m2": 0.232, "excess_volume_A": 0.06, "work_of_separation_J_m2": 2.27, "roomiest_hole_radius_A": 2.33, "roomiest_hole_radius_in_the_bulk_A": 1.85, "repeat_in_coincidence_cells": 2, "found_by": "A search of 14,672 trials on interatomic potentials, ranked by the learned PET-MAD, varied the grains' slide, the boundary's number of atoms and its repeat, at the crystal's composition. r²SCAN relaxed the lowest candidates, and this is the lowest of those that ended soundly, or the simplest that ties with it."}, "in_the_perfect_crystal": [{"form": "in place of Al", "r²SCAN": {"site_without_the_guest": {"neighbours": "4 Cu at a mean 2.56 Å and 11 Al at a mean 3.04 Å", "Voronoi_volume_A3": 15.6}, "guest_to_neighbours_A": {"Al": [2.52, 2.78, 2.78, 2.96, 2.96, 2.96, 2.97, 3.12, 3.13], "Cu": [2.68, 2.68, 2.69, 2.69]}, "guest_Voronoi_volume_A3": 15.4, "largest_move_of_the_host_A": 0.17, "guest_Bader_charge_e": -1.15}}], "at_the_boundary": [{"form": "in place of Al, 0.2 Å from the plane", "such_places_per_nm2": 1.21, "r²SCAN": {"site_without_the_guest": {"neighbours": "3 Cu at a mean 2.46 Å and 9 Al at a mean 2.89 Å", "Voronoi_volume_A3": 14.9}, "guest_to_neighbours_A": {"Al": [2.49, 2.53, 2.61, 2.71, 2.74, 2.82, 2.89, 3.05], "Cu": [2.6, 2.66, 2.67]}, "guest_Voronoi_volume_A3": 14.1, "largest_move_of_the_host_A": 0.35, "segregation_energy_eV": -0.77}}, {"form": "in place of Al, 0.9 Å from the plane", "such_places_per_nm2": 1.21, "r²SCAN": {"site_without_the_guest": {"neighbours": "5 Cu at a mean 2.78 Å and 11 Al at a mean 3.05 Å", "Voronoi_volume_A3": 16.0}, "guest_off_that_site_A": 0.31, "guest_to_neighbours_A": {"Al": [2.61, 2.62, 2.68, 2.75, 2.8, 2.88, 2.95, 3.14], "Cu": [2.68, 2.74, 2.77, 2.9, 3.11]}, "guest_Voronoi_volume_A3": 15.3, "largest_move_of_the_host_A": 0.27, "guest_Bader_charge_e": -1.35, "segregation_energy_eV": -0.76}}, {"form": "in place of Al, 0.7 Å from the plane (the tightest site)", "such_places_per_nm2": 1.21, "r²SCAN": {"site_without_the_guest": {"neighbours": "6 Cu at a mean 2.57 Å and 6 Al at a mean 2.82 Å", "Voronoi_volume_A3": 13.7}, "guest_to_neighbours_A": {"Al": [2.49, 2.51, 2.55, 2.74, 2.77, 2.85], "Cu": [2.62, 2.63, 2.68, 2.7, 2.78, 2.79]}, "guest_Voronoi_volume_A3": 13.5, "largest_move_of_the_host_A": 0.28, "segregation_energy_eV": -0.75}}, {"form": "in place of Al, 0.2 Å from the plane", "such_places_per_nm2": 1.21, "r²SCAN": {"site_without_the_guest": {"neighbours": "3 Cu at a mean 2.48 Å and 9 Al at a mean 2.89 Å", "Voronoi_volume_A3": 14.9}, "guest_to_neighbours_A": {"Al": [2.59, 2.59, 2.61, 2.63, 2.67, 2.76, 2.94, 3.02], "Cu": [2.63, 2.63, 2.7]}, "guest_Voronoi_volume_A3": 14.4, "largest_move_of_the_host_A": 0.31, "guest_Bader_charge_e": -2.04, "segregation_energy_eV": -0.75}}, {"form": "in place of Al, 0.2 Å from the plane", "such_places_per_nm2": 1.21, "r²SCAN": {"site_without_the_guest": {"neighbours": "5 Cu at a mean 2.62 Å and 6 Al at a mean 2.83 Å", "Voronoi_volume_A3": 15.3}, "guest_to_neighbours_A": {"Al": [2.46, 2.5, 2.58, 2.59, 2.71, 2.82], "Cu": [2.61, 2.66, 2.68, 2.77, 2.84]}, "guest_Voronoi_volume_A3": 14.0, "largest_move_of_the_host_A": 0.76, "guest_Bader_charge_e": -2.07, "segregation_energy_eV": -0.71}}, {"form": "in place of Al, 0.7 Å from the plane", "such_places_per_nm2": 1.21, "r²SCAN": {"site_without_the_guest": {"neighbours": "5 Cu at a mean 2.55 Å and 6 Al at a mean 2.80 Å", "Voronoi_volume_A3": 14.5}, "guest_to_neighbours_A": {"Al": [2.48, 2.52, 2.55, 2.71, 2.76, 2.76], "Cu": [2.61, 2.65, 2.74, 2.74, 2.78]}, "guest_Voronoi_volume_A3": 14.1, "largest_move_of_the_host_A": 0.41, "segregation_energy_eV": -0.7}}, {"form": "in place of Al, 1.0 Å from the plane (the roomiest site)", "such_places_per_nm2": 1.21, "r²SCAN": {"site_without_the_guest": {"neighbours": "3 Cu at a mean 2.65 Å and 9 Al at a mean 3.03 Å", "Voronoi_volume_A3": 17.6}, "guest_off_that_site_A": 0.32, "guest_to_neighbours_A": {"Al": [2.56, 2.63, 2.67, 2.81, 2.82, 2.83, 2.95], "Cu": [2.7, 2.7, 2.75]}, "guest_Voronoi_volume_A3": 16.5, "largest_move_of_the_host_A": 0.3, "segregation_energy_eV": -0.44}}], "lowest_form": {"segregation_energy_eV": {"r²SCAN": -0.77, "PBEsol": -0.81, "RPBE": -0.75}, "agreement": "The methods agree on the sign. In r²SCAN, PBEsol and RPBE the boundary binds the guest. They span 0.06 eV, or 7% of the largest."}, "cohesion": {"method": "The cell is parted at the weakest cut that was found for the clean boundary (others may be as weak) by 13 Å of vacuum, with a dipole correction, and relaxed. The change in the work of separation is the guest's energy on the faces less that in its lowest form at the boundary (Rice and Wang's measure), so a positive one strengthens it and a negative one embrittles it. This is ideal brittle parting, with no plasticity, and it matters only as far as the guest gathers there. r²SCAN relaxed 8 of the potential's forms on the faces.", "lab_check": "Too few measurements could be compared to pass or fail our changes to cohesion in conducting compounds. r²SCAN had the right sign for 0 of 2 guests that mechanical tests find to strengthen NiAl's boundaries, or for 2 of 2 with the guest left where the cut finds it. No other compound was checked.", "doubts": ["Some of these results are doubtful; see the notes after them."], "with_the_guest_in_its_lowest_form_on_or_just_under_either_face": {"form": "in place of Al, 0.5 Å beneath the outermost plane of a face, though open to the vacuum", "r²SCAN": {"site_without_the_guest": {"neighbours": "5 Al at a mean 2.81 Å and 2 Cu at a mean 3.00 Å"}, "guest_off_that_site_A": 0.49, "guest_to_neighbours_A": {"Al": [2.32, 2.53, 2.56, 2.61, 2.63], "Cu": [2.84, 2.96]}, "largest_move_of_the_host_A": 0.21, "change_in_work_function_eV": -0.09, "segregation_energy_eV": -0.82}, "change_in_work_of_separation_eV_per_guest": {"r²SCAN": -0.06, "PBEsol": 0.03, "RPBE": -0.17}, "at_this_coverage": {"r²SCAN": {"J_m2": -0.01, "percent_of_the_clean_work": -0.5}}, "agreement": "In r²SCAN and RPBE it lowers the work of separation of the boundary. In PBEsol the value is within 0.05 eV of zero. They span 0.20 eV, or 118% of the largest."}, "with_the_guest_left_where_that_cut_finds_it": {"form": "in place of Al, 0.4 Å beneath the outermost plane of a face, though open to the vacuum", "r²SCAN": {"site_without_the_guest": {"neighbours": "4 Al at a mean 2.74 Å and 2 Cu at a mean 2.88 Å"}, "guest_off_that_site_A": 0.47, "guest_to_neighbours_A": {"Al": [2.31, 2.5, 2.56, 2.64, 2.86], "Cu": [2.74, 2.96]}, "largest_move_of_the_host_A": 0.4, "guest_Bader_charge_e": -1.97, "change_in_work_function_eV": -0.19, "segregation_energy_eV": -0.67}, "change_in_work_of_separation_eV_per_guest": {"r²SCAN": 0.1, "PBEsol": 0.19, "RPBE": -0.01}, "at_this_coverage": {"r²SCAN": {"J_m2": 0.02, "percent_of_the_clean_work": 0.9}}, "agreement": "In r²SCAN and PBEsol it raises the work of this parting, which isn't the easiest. In RPBE the value is within 0.05 eV of zero. They span 0.20 eV, or 105% of the largest."}, "notes_on_the_results": {"doubts": ["Relaxed again without the guest, the host of the lowest form on the faces ends in another form, 0.13 eV below the clean parted cell in r²SCAN. The guest's energies there count from that host. If it takes that form only once the guest has gone, they're too high by as much.", "Relaxed again without the guest, the host of the form that the cut leaves ends in another form, 0.11 eV below the clean parted cell in r²SCAN. The guest's energies there count from that host. If it takes that form only once the guest has gone, they're too high by as much.", "So its faces are metastable, and the value of a guest that disturbs them is unsure by up to about 0.7 eV."]}}, "structure": {"about": "The lowest form at the boundary, relaxed in r²SCAN, in Å, from the guest outwards. The boundary is normal to z.", "cell": [[8.487, 4.875, 0.0], [0.0, 9.75, 0.0], [0.0, 0.0, 24.134]], "atoms": "Pd 0.00 0.00 0.00; Al 0.72 2.26 -0.74; Al 0.72 -0.28 -2.41; Cu 0.73 -1.63 1.88; Al 1.27 1.00 2.05; Cu -2.64 -0.02 0.32; Cu -1.49 -1.57 -1.56; Al -1.86 0.94 -1.74; Al 2.65 -0.51 0.47; Al -1.41 2.08 1.28; Al 0.68 -2.68 -0.84; Al -1.47 -0.31 2.65; Al -1.43 -2.58 1.05; Cu 2.87 -1.71 -1.67; Cu 0.62 3.39 1.88; Cu -1.46 3.39 -1.61; Cu -1.41 -0.38 -3.80; Al 3.58 0.76 -1.79; Cu 2.78 -2.96 0.54; Cu 0.62 -0.36 4.04; Al -3.68 -2.24 -0.38; Al -3.50 2.63 -0.40; Al -0.62 2.10 -3.85; Cu -3.65 -1.54 1.96; Cu 2.80 3.19 -1.66; Al -0.17 2.11 4.06; Al 2.75 -1.61 3.36; Al 4.04 1.01 2.13; Al 1.32 -3.97 2.17; Cu 2.82 -0.45 -3.78; Al 2.04 2.02 -3.77; Al -0.60 -2.76 -3.81; Al -4.17 0.92 2.11; Al -2.14 -3.92 -1.92; Al -0.19 -2.75 4.07; Al 2.71 4.10 0.60; Al -3.51 -1.66 -3.14; Al -0.37 -4.99 0.12; Al 2.07 -2.87 -3.76; Al 0.71 4.62 -2.40; Al 0.70 -0.48 -5.22; Al 2.72 3.30 3.37; Al -2.85 2.16 4.12; Cu -2.89 -4.66 0.26; Cu -3.62 -0.34 4.13; Al 2.72 0.95 4.75; Al -2.86 -2.75 4.11; Al -1.50 -0.42 5.50; Al -3.52 0.86 -4.47; Al -1.56 -5.06 2.66; Cu 0.58 4.51 4.10; Cu -1.41 0.79 -5.92; Cu 0.60 0.84 6.14; Al -2.17 -1.63 -5.89; Cu 2.85 4.45 -3.75; Al 1.36 -1.60 6.15; Cu 2.82 0.76 -5.86; Cu -1.39 -5.26 -3.83; Al 3.62 5.58 -1.66; Al 0.71 4.39 -5.23; Al 0.70 2.05 -6.54; Al -3.54 -4.02 -4.47; Al -2.17 3.23 -5.90; Al 3.59 -1.68 -5.87; Al 1.38 3.27 6.16; Al 0.72 -2.83 -6.54; Cu -3.63 0.87 6.20; Al -1.51 2.12 6.81; Cu -1.41 -4.07 -5.90; Cu 0.60 -4.03 6.16; Al -1.51 -2.76 6.82; Cu -3.65 -5.20 4.10; Al 4.08 -1.57 6.19; Al 3.60 3.20 -5.86; Cu -3.67 -6.38 1.91; Al -1.54 -5.28 5.51; Al 2.74 5.82 4.77; Al -0.63 -0.48 -8.00; Al -3.50 -6.56 -3.17; Al 2.72 0.79 7.58; Al 4.08 3.30 6.20; Al -3.54 0.68 -7.30; Al 2.04 -0.52 -7.94; Cu -3.64 -4.00 6.20; Al -0.19 -0.44 8.22; Cu -1.44 1.99 -8.02; Cu 0.60 2.04 8.24; Cu -1.40 -2.88 -7.97; Cu 2.83 5.63 -5.86; Cu 2.82 1.96 -7.93; Cu 0.60 -2.83 8.24; Al -2.85 -0.39 8.28; Cu 2.83 -2.93 -7.95; Al -0.64 4.37 -7.98; Al -3.54 -4.19 -7.30; Al 2.02 4.35 -7.94; Cu -3.63 2.08 8.28; Al -0.20 4.42 8.22; Al 2.73 -1.55 8.91; Cu -3.63 -2.81 8.30; Al -3.55 -1.68 -8.69; Al 0.68 1.93 -9.36; Al 2.73 5.66 7.59; Al 0.73 -3.05 -9.37; Al 2.72 3.31 8.92; Al -1.51 1.89 9.61; Al -1.50 -2.88 9.63; Al -2.86 -5.25 8.29; Al -2.21 0.62 -9.98; Al 1.35 0.72 10.15; Cu -1.45 -1.72 -10.21; Al 3.44 0.68 -9.94; Cu 0.67 -1.68 10.47; Cu 2.84 -1.75 -10.13; Al 0.64 -0.50 -10.71; Cu -1.56 3.19 -10.23; Al -2.07 -4.16 -9.92; Cu 2.83 3.13 -10.12; Cu 0.67 3.16 10.52; Cu -3.61 -1.54 10.41; Al 4.20 0.91 10.40; Al -3.57 -6.51 -8.68; Al -1.54 -0.57 11.32; Al 1.32 5.56 10.14; Al 0.62 4.29 -10.90; Al 3.54 5.47 -9.92; Cu 1.80 1.56 -11.74; Al 2.74 -0.96 11.69; Al -0.63 1.80 -11.99; Al -3.52 -2.46 -11.47; Al -3.63 2.16 -11.54; Al -1.45 -5.33 11.04; Al -0.43 -3.08 -11.97; Cu 2.09 -3.41 -11.84; Al 4.14 5.74 10.31; Al 2.83 3.86 11.69; Cu -3.61 -6.45 10.42; Cu -3.49 -5.15 -11.56"}, "run_times": ["relaxations with the learned potential PET-MAD, which propose the guest's sites, 3 runs (96 to 138 atoms): 66 to 471 s each on 16 vCPUs (AMD EPYC, Intel Xeon).", "r²SCAN relaxation, 39 runs (96 to 138 atoms): 84 to 673 s each on 8 vCPUs (AMD EPYC, AMD EPYC 9755, Intel Xeon, Intel Xeon 6975P-C, Intel Xeon Platinum 8488C).", "r²SCAN single point, with a search for lower electronic states, in the DFT code, 2 runs (96 atoms): 274 to 375 s each on 8 vCPUs (AMD EPYC).", "PBEsol stresses of the perfect crystal, for its lattice, in the DFT code (6 atoms): 51 s on 16 vCPUs (AMD EPYC).", "PBEsol single point, with a search for lower electronic states, in the DFT code, 2 runs (96 atoms): 158 to 438 s each on 8 vCPUs (AMD EPYC, Intel Xeon).", "RPBE stresses of the perfect crystal, for its lattice, in the DFT code (6 atoms): 49 s on 16 vCPUs (AMD EPYC).", "RPBE single point, with a search for lower electronic states, in the DFT code, 2 runs (96 atoms): 138 to 316 s each on 8 vCPUs (AMD EPYC, Intel Xeon).", "r²SCAN single point, with a search for lower electronic states, in the DFT code, 14 runs (138 atoms): 28 to 59 s each on one H100.", "PBEsol single point, with a search for lower electronic states, in the DFT code, 6 runs (138 atoms): 16 to 27 s each on one H100.", "RPBE single point, with a search for lower electronic states, in the DFT code, 6 runs (138 atoms): 17 to 24 s each on one H100.", "RPBE single point, with a search for lower electronic states, in the DFT code (138 atoms): 16 s on one H200.", "r²SCAN single point, with a search for lower electronic states, in the DFT code (138 atoms): 51 s on one H200.", "PBEsol single point, with a search for lower electronic states, in the DFT code (138 atoms): 28 s on one H200."]}